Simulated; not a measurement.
{"series": "The intrinsic stacking fault on (1 1 1) in zinc-blende ZnTe, by biaxial strain", "what_changes": "the biaxial strain", "about": "These values are gathered from the members' own records, and the series may have further members that aren't given here. A pair of members is compared in the methods that have both. The methods disagree on it if two put it in opposite orders, each by more than any stated margin, and it's otherwise too close to tell if one is within that margin. Signs are counted likewise. A percentage is null where the mean size is within the margin. Agreement between methods doesn't show that they're right.", "quantities": [{"quantity": "the fault's energy, in mJ/m²", "methods_and_checks": [{"for": ["−2% of biaxial strain", "+2% of biaxial strain"], "about": "r²SCAN relaxed a member in the DFT code, with plane waves and PAW, and any other functional is a single point on that structure, scaled to its own volume but for HSE06 and TASK. The strain lies in the fault's plane, and the crystal is free along the normal. Against measured intrinsic, I2 and single Shockley faults in 20 semiconductors, the median error was 10% (6 mJ/m²) in r²SCAN, 11% in HSE06, 18% in PBEsol and 29% in LDA. r²SCAN missed by a factor of 1.7 to 4.6 in ZnO, where it was low, and in GaN, InN, BeO, ZnS and ZnSe, where it was high. Other stackings' energies weren't checked. The effect of strain or of carriers hasn't been checked against measurements."}, {"for": ["none"], "about": "r²SCAN relaxed a member in the DFT code, with plane waves and PAW, and any other functional is a single point on that structure, scaled to its own volume but for HSE06 and TASK. Against measured intrinsic, I2 and single Shockley faults in 20 semiconductors, the median error was 10% (6 mJ/m²) in r²SCAN, 11% in HSE06, 18% in PBEsol and 29% in LDA. r²SCAN missed by a factor of 1.7 to 4.6 in ZnO, where it was low, and in GaN, InN, BeO, ZnS and ZnSe, where it was high. Other stackings' energies weren't checked."}], "members": [{"member": "−2% of biaxial strain", "r2SCAN": 15.6, "HSE06": 12.2, "PBEsol": 14.5, "LDA": 15.2}, {"member": "none", "r2SCAN": 22.8, "HSE06": 17.9, "PBEsol": 22.0, "LDA": 24.3}, {"member": "+2% of biaxial strain", "r2SCAN": 29.7, "HSE06": 23.5, "PBEsol": 29.2, "LDA": 33.3}], "agreement": {"margin": 2.0, "all methods": {"on_each_member's_sign": {"agree": 3, "disagree": 0}, "on_each_pair's_order": {"agree": 3, "disagree": 0}}, "HSE06 against r2SCAN": {"on_each_member's_sign": {"agree": 3, "disagree": 0}, "on_each_pair's_order": {"agree": 3, "disagree": 0}, "mean_difference": -4.83, "mean_absolute_difference_as_percent_of_the_mean_size": 21.3, "mean_absolute_difference_in_changes_between_members_as_percent_of_their_mean_size": 19.9}, "PBEsol against r2SCAN": {"on_each_member's_sign": {"agree": 3, "disagree": 0}, "on_each_pair's_order": {"agree": 3, "disagree": 0}, "mean_difference": -0.8, "mean_absolute_difference_as_percent_of_the_mean_size": 3.5, "mean_absolute_difference_in_changes_between_members_as_percent_of_their_mean_size": 4.3}, "LDA against r2SCAN": {"on_each_member's_sign": {"agree": 3, "disagree": 0}, "on_each_pair's_order": {"agree": 3, "disagree": 0}, "mean_difference": 1.57, "mean_absolute_difference_as_percent_of_the_mean_size": 8.1, "mean_absolute_difference_in_changes_between_members_as_percent_of_their_mean_size": 28.4}}}, {"quantity": "the narrowing of the gap in the repeated cell, in eV", "methods_and_checks": [{"for": ["−2% of biaxial strain", "+2% of biaxial strain"], "about": "Repeating the fault confines an edge that it doesn't bind, which lessens a narrowing or makes it negative. A lone fault has no such part. r²SCAN relaxed a member in the DFT code, with plane waves and PAW, and any other functional is a single point on that structure, scaled to its own volume but for HSE06 and TASK. Against 12 measured falls of an exciton's energy at stacking faults, HSE06's narrowing had a median error of 23% (0.03 eV). It was within 15% for six of seven faults in 4H-SiC and 78% too large for the (4,1) fault, and 31 to 52% too small in GaN, ZnO and GaAs. Other boundaries' levels weren't checked. Cells half as long again moved five narrowings by 0.02 eV (14%) on average, and more than doubled 3C-SiC's, which is polar. The effect of strain or of carriers hasn't been checked against measurements."}, {"for": ["none"], "about": "Repeating the fault confines an edge that it doesn't bind, which lessens a narrowing or makes it negative. A lone fault has no such part. r²SCAN relaxed a member in the DFT code, with plane waves and PAW, and any other functional is a single point on that structure, scaled to its own volume but for HSE06 and TASK. Against 12 measured falls of an exciton's energy at stacking faults, HSE06's narrowing had a median error of 23% (0.03 eV). It was within 15% for six of seven faults in 4H-SiC and 78% too large for the (4,1) fault, and 31 to 52% too small in GaN, ZnO and GaAs. Other boundaries' levels weren't checked. Cells half as long again moved five narrowings by 0.02 eV (14%) on average, and more than doubled 3C-SiC's, which is polar."}], "members": [{"member": "−2% of biaxial strain", "HSE06": 0.004, "r2SCAN": 0.002, "TASK": 0.001}, {"member": "none", "HSE06": 0.0, "r2SCAN": 0.0, "TASK": -0.001}, {"member": "+2% of biaxial strain", "HSE06": -0.016, "r2SCAN": -0.017, "TASK": -0.016}], "agreement": {"margin": 0.01, "all methods": {"on_each_member's_sign": {"agree": 1, "disagree": 0, "too_close_to_tell": 2}, "on_each_pair's_order": {"agree": 2, "disagree": 0, "too_close_to_tell": 1}}, "r2SCAN against HSE06": {"on_each_member's_sign": {"agree": 1, "disagree": 0, "too_close_to_tell": 2}, "on_each_pair's_order": {"agree": 2, "disagree": 0, "too_close_to_tell": 1}, "mean_difference": -0.001, "mean_absolute_difference_as_percent_of_the_mean_size": null, "mean_absolute_difference_in_changes_between_members_as_percent_of_their_mean_size": 10.0}, "TASK against HSE06": {"on_each_member's_sign": {"agree": 1, "disagree": 0, "too_close_to_tell": 2}, "on_each_pair's_order": {"agree": 2, "disagree": 0, "too_close_to_tell": 1}, "mean_difference": -0.00133, "mean_absolute_difference_as_percent_of_the_mean_size": null, "mean_absolute_difference_in_changes_between_members_as_percent_of_their_mean_size": 15.0}}}]}